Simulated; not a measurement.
{"formula": "LiNb3Cl8", "space_group": "Cmce", "property": "Bader charges", "method": {"name": "r²SCAN, with Bader's analysis of the density", "program": "our DFT code", "known_error": "In our tests on over 100 crystals, our DFT code's and VASP's mean charges of an element differed by 0.01 e in the median, and by about 0.3 e at most, in perchlorates, where our DFT code's match a calculation with all the electrons."}, "notes": ["Sites are numbered by element in the order of the structure's list, and are given only where an element's atoms differ by 0.05 e or more.", "A Bader charge is not an oxidation state: in a salt it's usually smaller, and in an alloy it also counts how the atoms share the space.", "Our own script averages the atoms' charges, and gives any maximum of the density on a bond between two like atoms of a non-metal or metalloid to those atoms."], "structure": {"cell": {"a": 12.882, "b": 13.299, "c": 13.506}, "sites": [["Li", "8f", 0, 0.0815, 0.0862], ["Nb", "8d", 0.3396, 0, 0], ["Nb", "8f", 0, 0.0907, 0.3776], ["Nb", "8f", 0, 0.1246, 0.5898], ["Cl", "8d", 0.1343, 0, 0], ["Cl", "8f", 0, 0.0406, 0.7527], ["Cl", "8f", 0, 0.2061, 0.207], ["Cl", "8f", 0, 0.2438, 0.96], ["Cl", "16g", 0.1876, 0.1094, 0.3566], ["Cl", "16g", 0.188, 0.147, 0.6072]], "relaxed_in": "r²SCAN", "starting_structure": "a calculated one from the Materials Project"}, "values": {"mean_charges_e": {"Li": 0.91, "Nb": 1.39, "Cl": -0.64}, "charges_of_unlike_sites_e": {"Nb1": 1.46, "Nb2": 1.36, "Nb3": 1.37, "Cl1": -0.78, "Cl2": -0.63, "Cl3": -0.74, "Cl4": -0.62, "Cl5": -0.58, "Cl6": -0.58}, "mean_basin_volumes_Å3": {"Li": 3.7, "Nb": 13.8, "Cl": 29.6}}, "ground_state": {"method": "r²SCAN", "program": "our DFT code", "energy_above_hull_meV_per_atom": 0, "magnetic_order": "none"}, "notes_on_the_results": {"notes": ["The basins leave out 3% of the cell, where the density is under 0.001 electrons per bohr³.", "The remaining notes are on the crystal's structure and ground state.", "At its size, the gap in r²SCAN is typically 20 to 40% too narrow, by our tests, and can be under half the real one."]}, "run_times": {"this_property": ["Our DFT code, r²SCAN single point with Bader charges (48 atoms, 32 k-points): 35 s on 16 vCPUs (AMD EPYC)."]}}